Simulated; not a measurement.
{"series": "CH2CHCHC* → CHCHCHC* + H*, on the clean faces of conductors", "what_changes": "the face", "about": "These values are gathered from the members' own records, and the series may have further members that aren't given here. A pair of members is compared in the methods that have both. The methods disagree on it if two put it in opposite orders, each by more than any stated margin, and it's otherwise too close to tell if one is within that margin. Signs are counted likewise. A percentage is null where the mean size is within the margin. Agreement between methods doesn't show that they're right.", "quantities": [{"quantity": "the reaction's energy, in eV", "methods_and_checks": ["Plane-wave PAW DFT. rev-vdW-DF2 made the structures and vibrations, from starts that learned potentials proposed, and r²SCAN+rVV10, optB88-vdW and RPBE are single points on those structures. optB88-vdW is close kin to rev-vdW-DF2, so their agreement shows little, and RPBE has no dispersion, so it binds large fragments too weakly. A star marks what is adsorbed. Each fragment is alone in its cell on a clean face, where a film that grows is crowded and rough. Energies are electronic, with no zero-point energy unless they say so. Against 9 binding energies of H, O and small molecules on Ru, Rh and Ir, derived from measurements, the mean absolute error was 0.33 eV (29% of the mean size) in rev-vdW-DF2, 0.49 (43%) in r²SCAN+rVV10, 0.33 (29%) in optB88-vdW and 0.29 (25%) in RPBE. In rev-vdW-DF2, all of them were too strong. RPBE's error is mostly that of NH₃ and two alkanes, which it binds too weakly or not at all. In rev-vdW-DF2, 7 differences between them of over 0.2 eV (0.61 on average) were 25% off, and 100% had the right sign. So rev-vdW-DF2 missed our pass mark (0.2 eV and 25%, with differences under 50% off and 85% right in sign). Trends between faces are barely tested. No measured case had a halogen, a precursor or a large ligand, or was on Mo or a compound."], "members": [{"member": "Al₃Sc(111)", "rev-vdW-DF2": -0.3, "r²SCAN+rVV10": -0.37, "optB88-vdW": -0.33, "RPBE": -0.21}, {"member": "Al₃Ti(110)", "rev-vdW-DF2": 0.08, "r²SCAN+rVV10": 0.08, "optB88-vdW": 0.05, "RPBE": 0.11}, {"member": "C49-TiSi₂(021)", "rev-vdW-DF2": 0.06, "r²SCAN+rVV10": 0.12, "optB88-vdW": 0.12, "RPBE": 0.24}, {"member": "C54-TiSi₂(111)", "note": "CH2CHCHC* moves an atom of the slab by 0.85 Å, so it doesn't simply lie on the face as that was cut. CHCHCHC* moves an atom of the slab by 0.76 Å, so it doesn't simply lie on the face as that was cut.", "rev-vdW-DF2": 0.12, "r²SCAN+rVV10": 0.12, "optB88-vdW": 0.16, "RPBE": 0.27}, {"member": "C54-TiSi₂(131)", "rev-vdW-DF2": -0.03, "r²SCAN+rVV10": -0.06, "optB88-vdW": 0.04, "RPBE": 0.16}, {"member": "Co(0001)", "rev-vdW-DF2": -0.19, "r²SCAN+rVV10": -0.18, "optB88-vdW": -0.09, "RPBE": -0.02}, {"member": "CoSi(100)", "rev-vdW-DF2": -0.12, "r²SCAN+rVV10": -0.21, "optB88-vdW": -0.07, "RPBE": 0.06}, {"member": "CoSi₂(111)", "rev-vdW-DF2": -0.1, "r²SCAN+rVV10": -0.23, "optB88-vdW": -0.04, "RPBE": 0.01}, {"member": "CsCl-type RuSi(110)", "rev-vdW-DF2": 0.41, "r²SCAN+rVV10": 0.37, "optB88-vdW": 0.56, "RPBE": 0.64}, {"member": "HfSi(210)", "rev-vdW-DF2": -0.03, "r²SCAN+rVV10": -0.05, "optB88-vdW": 0.07, "RPBE": 0.2}, {"member": "Ir(100)", "rev-vdW-DF2": -0.42, "r²SCAN+rVV10": -0.54, "optB88-vdW": -0.33, "RPBE": -0.34}, {"member": "Ir(111)", "rev-vdW-DF2": -0.04, "r²SCAN+rVV10": -0.13, "optB88-vdW": 0.05, "RPBE": 0.05}, {"member": "Ir(211)", "rev-vdW-DF2": -0.31, "r²SCAN+rVV10": -0.42, "optB88-vdW": -0.27, "RPBE": -0.28}, {"member": "IrAl(110)", "rev-vdW-DF2": -0.02, "r²SCAN+rVV10": 0.01, "optB88-vdW": -0.04, "RPBE": -0.07}, {"member": "Mo(110)", "rev-vdW-DF2": -0.64, "r²SCAN+rVV10": -0.69, "optB88-vdW": -0.64, "RPBE": -0.6}, {"member": "Mo₃Si(110)", "rev-vdW-DF2": 0.22, "r²SCAN+rVV10": 0.22, "optB88-vdW": 0.29, "RPBE": 0.43}, {"member": "NbSi₂(10-12)", "rev-vdW-DF2": -0.45, "r²SCAN+rVV10": -0.55, "optB88-vdW": -0.42, "RPBE": -0.31}, {"member": "Ni(111)", "rev-vdW-DF2": 0.0, "r²SCAN+rVV10": -0.06, "optB88-vdW": 0.1, "RPBE": 0.16}, {"member": "NiAl(110)", "rev-vdW-DF2": -0.01, "r²SCAN+rVV10": -0.18, "optB88-vdW": 0.08, "RPBE": 0.37}, {"member": "NiSi(010)", "note": "CHCHCHC* moves an atom of the slab by 1.03 Å, so it doesn't simply lie on the face as that was cut.", "rev-vdW-DF2": -0.08, "r²SCAN+rVV10": -0.16, "optB88-vdW": -0.07, "RPBE": 0.04}, {"member": "Ni₂Al₃(10-11)", "rev-vdW-DF2": 0.01, "r²SCAN+rVV10": 0.01, "optB88-vdW": -0.02, "RPBE": 0.12}, {"member": "Pt(111)", "rev-vdW-DF2": 0.24, "r²SCAN+rVV10": 0.23, "optB88-vdW": 0.26, "RPBE": 0.19}, {"member": "Rh(100)", "rev-vdW-DF2": -0.16, "r²SCAN+rVV10": -0.21, "optB88-vdW": -0.12, "RPBE": -0.1}, {"member": "Rh(111)", "rev-vdW-DF2": -0.03, "r²SCAN+rVV10": -0.11, "optB88-vdW": 0.13, "RPBE": 0.15}, {"member": "Rh(211)", "rev-vdW-DF2": -0.03, "r²SCAN+rVV10": -0.13, "optB88-vdW": 0.06, "RPBE": 0.15}, {"member": "RhAl(110)", "rev-vdW-DF2": 0.03, "r²SCAN+rVV10": 0.0, "optB88-vdW": 0.07, "RPBE": 0.06}, {"member": "Ru(0001)", "rev-vdW-DF2": -0.47, "r²SCAN+rVV10": -0.54, "optB88-vdW": -0.31, "RPBE": -0.32}, {"member": "Ru(10-11)", "rev-vdW-DF2": -0.44, "r²SCAN+rVV10": -0.5, "optB88-vdW": -0.34, "RPBE": -0.35}, {"member": "RuAl(100)", "rev-vdW-DF2": 0.55, "r²SCAN+rVV10": 0.64, "optB88-vdW": 0.47, "RPBE": 0.48}, {"member": "RuAl(110)", "rev-vdW-DF2": -0.33, "r²SCAN+rVV10": -0.48, "optB88-vdW": -0.33, "RPBE": -0.29}, {"member": "TiN(100)", "rev-vdW-DF2": 1.02, "r²SCAN+rVV10": 0.85, "optB88-vdW": 0.91, "RPBE": 0.88}, {"member": "TiSi(210)", "rev-vdW-DF2": -0.4, "r²SCAN+rVV10": -0.41, "optB88-vdW": -0.27, "RPBE": -0.12}, {"member": "W(110)", "rev-vdW-DF2": -0.79, "r²SCAN+rVV10": -0.91, "optB88-vdW": -0.76, "RPBE": -0.79}, {"member": "ZrSi₂(021)", "rev-vdW-DF2": -0.12, "r²SCAN+rVV10": 0.0, "optB88-vdW": -0.07, "RPBE": 0.2}, {"member": "hexagonal MoSi₂(10-11)", "rev-vdW-DF2": -0.25, "r²SCAN+rVV10": -0.24, "optB88-vdW": -0.19, "RPBE": 0.03}, {"member": "tetragonal MoSi₂(110)", "rev-vdW-DF2": 0.14, "r²SCAN+rVV10": 0.14, "optB88-vdW": 0.18, "RPBE": 0.29}, {"member": "tetragonal WSi₂(112)", "note": "CH2CHCHC* moves distant atoms of the slab by up to 0.41 Å, so its energy may include a change of the face itself.", "rev-vdW-DF2": 0.26, "r²SCAN+rVV10": 0.19, "optB88-vdW": 0.27, "RPBE": 0.42}, {"member": "γ-TiAl(110)", "rev-vdW-DF2": -0.75, "r²SCAN+rVV10": -0.77, "optB88-vdW": -0.66, "RPBE": -0.33}, {"member": "η₂-CuAl(001)", "rev-vdW-DF2": 0.41, "r²SCAN+rVV10": 0.48, "optB88-vdW": 0.33, "RPBE": 0.48}, {"member": "θ-CuAl₂(001)", "rev-vdW-DF2": 0.67, "r²SCAN+rVV10": 0.62, "optB88-vdW": 0.68, "RPBE": 0.85}, {"member": "θ-CuAl₂(101)", "note": "CH2CHCHC* moves an atom of the slab by 0.88 Å, so it doesn't simply lie on the face as that was cut.", "rev-vdW-DF2": 0.3, "r²SCAN+rVV10": 0.24, "optB88-vdW": 0.26, "RPBE": 0.37}], "agreement": {"margin": 0.05, "all methods but RPBE": {"on_each_member's_sign": {"agree": 28, "disagree": 4, "too_close_to_tell": 9}, "on_each_pair's_order": {"agree": 670, "disagree": 27, "too_close_to_tell": 123}}, "all methods": {"on_each_member's_sign": {"agree": 24, "disagree": 7, "too_close_to_tell": 10}, "on_each_pair's_order": {"agree": 628, "disagree": 58, "too_close_to_tell": 134}}, "r²SCAN+rVV10 against rev-vdW-DF2": {"on_each_member's_sign": {"agree": 30, "disagree": 0, "too_close_to_tell": 11}, "on_each_pair's_order": {"agree": 705, "disagree": 7, "too_close_to_tell": 108}, "mean_difference": -0.0444, "mean_absolute_difference_as_percent_of_the_mean_size": 23.6, "mean_absolute_difference_in_changes_between_members_as_percent_of_their_mean_size": 18.6}, "optB88-vdW against rev-vdW-DF2": {"on_each_member's_sign": {"agree": 29, "disagree": 0, "too_close_to_tell": 12}, "on_each_pair's_order": {"agree": 692, "disagree": 5, "too_close_to_tell": 123}, "mean_difference": 0.0429, "mean_absolute_difference_as_percent_of_the_mean_size": 23.6, "mean_absolute_difference_in_changes_between_members_as_percent_of_their_mean_size": 17.8}, "RPBE against rev-vdW-DF2": {"on_each_member's_sign": {"agree": 25, "disagree": 2, "too_close_to_tell": 14}, "on_each_pair's_order": {"agree": 657, "disagree": 28, "too_close_to_tell": 135}, "mean_difference": 0.129, "mean_absolute_difference_as_percent_of_the_mean_size": 53.4, "mean_absolute_difference_in_changes_between_members_as_percent_of_their_mean_size": 31.9}}}, {"quantity": "the barrier, as the rise from the reactants to the highest of them, the top and the products, in eV", "methods_and_checks": ["Plane-wave PAW DFT. rev-vdW-DF2 made the structures and vibrations, from starts that learned potentials proposed, and r²SCAN+rVV10, optB88-vdW and RPBE are single points on those structures. optB88-vdW is close kin to rev-vdW-DF2, so their agreement shows little, and RPBE has no dispersion, so it binds large fragments too weakly. A star marks what is adsorbed. Each fragment is alone in its cell on a clean face, where a film that grows is crowded and rough. Energies are electronic, with no zero-point energy unless they say so. Against 15 barriers of small molecules on Ru, Rh, Ir and NiAl, derived from measurements (three are those of functionals that match molecular beams, one of them RPBE), the mean absolute error was 0.41 eV (46% of the mean size) in rev-vdW-DF2, 0.50 (55%) in r²SCAN+rVV10, 0.35 (39%) in optB88-vdW and 0.16 (18%) in RPBE. On average rev-vdW-DF2 put the 7 from the gas 0.56 eV (77%) too low, the 5 splittings on the surface 0.29 eV (31%) too low and the 3 recombinations 0.28 eV (22%) too high. In rev-vdW-DF2, 29 differences between them of over 0.2 eV (0.87 on average) were 58% off, and 86% had the right sign. So rev-vdW-DF2 missed our pass mark (0.2 eV and 25%, with differences under 50% off and 85% right in sign). RPBE met it. Trends between faces are barely tested. No measured case had a halogen, a precursor or a large ligand, or was on Mo or a silicide."], "members": [{"member": "Al₃Sc(111)", "rev-vdW-DF2": 0.88, "r²SCAN+rVV10": 0.88, "optB88-vdW": 0.86, "RPBE": 0.92}, {"member": "Al₃Ti(110)", "rev-vdW-DF2": 1.39, "r²SCAN+rVV10": 1.44, "optB88-vdW": 1.38, "RPBE": 1.32}, {"member": "C49-TiSi₂(021)", "rev-vdW-DF2": 0.88, "r²SCAN+rVV10": 1.0, "optB88-vdW": 0.95, "RPBE": 0.98}, {"member": "C54-TiSi₂(111)", "note": "CH2CHCHC* moves an atom of the slab by 0.85 Å, so it doesn't simply lie on the face as that was cut. CHCHCHC* moves an atom of the slab by 0.76 Å, so it doesn't simply lie on the face as that was cut.", "rev-vdW-DF2": 0.84, "r²SCAN+rVV10": 0.88, "optB88-vdW": 0.95, "RPBE": 0.99}, {"member": "C54-TiSi₂(131)", "rev-vdW-DF2": 1.11, "r²SCAN+rVV10": 1.11, "optB88-vdW": 1.21, "RPBE": 1.24}, {"member": "Co(0001)", "rev-vdW-DF2": 0.42, "r²SCAN+rVV10": 0.44, "optB88-vdW": 0.54, "RPBE": 0.59}, {"member": "CoSi(100)", "rev-vdW-DF2": 0.4, "r²SCAN+rVV10": 0.37, "optB88-vdW": 0.4, "RPBE": 0.36}, {"member": "CoSi₂(111)", "rev-vdW-DF2": 0.51, "r²SCAN+rVV10": 0.44, "optB88-vdW": 0.61, "RPBE": 0.64}, {"member": "CsCl-type RuSi(110)", "rev-vdW-DF2": 0.85, "r²SCAN+rVV10": 0.88, "optB88-vdW": 1.01, "RPBE": 0.98}, {"member": "HfSi(210)", "rev-vdW-DF2": 1.0, "r²SCAN+rVV10": 1.04, "optB88-vdW": 1.09, "RPBE": 1.19}, {"member": "Ir(100)", "rev-vdW-DF2": 0.23, "r²SCAN+rVV10": 0.16, "optB88-vdW": 0.31, "RPBE": 0.29}, {"member": "Ir(111)", "rev-vdW-DF2": 0.49, "r²SCAN+rVV10": 0.43, "optB88-vdW": 0.62, "RPBE": 0.6}, {"member": "Ir(211)", "rev-vdW-DF2": 0.46, "r²SCAN+rVV10": 0.39, "optB88-vdW": 0.51, "RPBE": 0.5}, {"member": "IrAl(110)", "rev-vdW-DF2": 0.75, "r²SCAN+rVV10": 0.81, "optB88-vdW": 0.71, "RPBE": 0.72}, {"member": "Mo(110)", "rev-vdW-DF2": 0.32, "r²SCAN+rVV10": 0.35, "optB88-vdW": 0.35, "RPBE": 0.35}, {"member": "Mo₃Si(110)", "rev-vdW-DF2": 0.75, "r²SCAN+rVV10": 0.83, "optB88-vdW": 0.82, "RPBE": 0.94}, {"member": "NbSi₂(10-12)", "rev-vdW-DF2": 0.79, "r²SCAN+rVV10": 0.79, "optB88-vdW": 0.78, "RPBE": 0.76}, {"member": "Ni(111)", "rev-vdW-DF2": 0.65, "r²SCAN+rVV10": 0.63, "optB88-vdW": 0.74, "RPBE": 0.76}, {"member": "NiAl(110)", "rev-vdW-DF2": 0.53, "r²SCAN+rVV10": 0.44, "optB88-vdW": 0.62, "RPBE": 0.87}, {"member": "NiSi(010)", "note": "CHCHCHC* moves an atom of the slab by 1.03 Å, so it doesn't simply lie on the face as that was cut.", "rev-vdW-DF2": 0.91, "r²SCAN+rVV10": 0.93, "optB88-vdW": 0.94, "RPBE": 0.96}, {"member": "Ni₂Al₃(10-11)", "rev-vdW-DF2": 0.89, "r²SCAN+rVV10": 0.95, "optB88-vdW": 0.88, "RPBE": 0.99}, {"member": "Pt(111)", "rev-vdW-DF2": 0.9, "r²SCAN+rVV10": 1.07, "optB88-vdW": 0.85, "RPBE": 0.76}, {"member": "Rh(100)", "rev-vdW-DF2": 0.36, "r²SCAN+rVV10": 0.35, "optB88-vdW": 0.41, "RPBE": 0.41}, {"member": "Rh(111)", "rev-vdW-DF2": 0.61, "r²SCAN+rVV10": 0.59, "optB88-vdW": 0.73, "RPBE": 0.76}, {"member": "Rh(211)", "rev-vdW-DF2": 0.59, "r²SCAN+rVV10": 0.54, "optB88-vdW": 0.73, "RPBE": 0.8}, {"member": "RhAl(110)", "rev-vdW-DF2": 0.76, "r²SCAN+rVV10": 0.79, "optB88-vdW": 0.74, "RPBE": 0.72}, {"member": "Ru(0001)", "rev-vdW-DF2": 0.27, "r²SCAN+rVV10": 0.24, "optB88-vdW": 0.43, "RPBE": 0.42}, {"member": "Ru(10-11)", "rev-vdW-DF2": 0.37, "r²SCAN+rVV10": 0.4, "optB88-vdW": 0.41, "RPBE": 0.39}, {"member": "RuAl(100)", "rev-vdW-DF2": 1.22, "r²SCAN+rVV10": 1.16, "optB88-vdW": 1.3, "RPBE": 1.31}, {"member": "RuAl(110)", "rev-vdW-DF2": 0.33, "r²SCAN+rVV10": 0.28, "optB88-vdW": 0.34, "RPBE": 0.36}, {"member": "TiN(100)", "rev-vdW-DF2": 1.26, "r²SCAN+rVV10": 1.28, "optB88-vdW": 1.32, "RPBE": 1.27}, {"member": "TiSi(210)", "rev-vdW-DF2": 0.71, "r²SCAN+rVV10": 0.73, "optB88-vdW": 0.85, "RPBE": 0.92}, {"member": "W(110)", "rev-vdW-DF2": 0.25, "r²SCAN+rVV10": 0.26, "optB88-vdW": 0.28, "RPBE": 0.27}, {"member": "ZrSi₂(021)", "rev-vdW-DF2": 1.0, "r²SCAN+rVV10": 1.22, "optB88-vdW": 1.0, "RPBE": 1.17}, {"member": "hexagonal MoSi₂(10-11)", "rev-vdW-DF2": 0.88, "r²SCAN+rVV10": 0.95, "optB88-vdW": 0.9, "RPBE": 0.93}, {"member": "tetragonal MoSi₂(110)", "rev-vdW-DF2": 0.71, "r²SCAN+rVV10": 0.74, "optB88-vdW": 0.77, "RPBE": 0.86}, {"member": "tetragonal WSi₂(112)", "note": "CH2CHCHC* moves distant atoms of the slab by up to 0.41 Å, so its energy may include a change of the face itself.", "rev-vdW-DF2": 1.44, "r²SCAN+rVV10": 1.55, "optB88-vdW": 1.46, "RPBE": 1.54}, {"member": "γ-TiAl(110)", "rev-vdW-DF2": 0.59, "r²SCAN+rVV10": 0.62, "optB88-vdW": 0.62, "RPBE": 0.87}, {"member": "η₂-CuAl(001)", "rev-vdW-DF2": 0.99, "r²SCAN+rVV10": 1.05, "optB88-vdW": 0.97, "RPBE": 1.11}, {"member": "θ-CuAl₂(001)", "rev-vdW-DF2": 1.37, "r²SCAN+rVV10": 1.53, "optB88-vdW": 1.31, "RPBE": 1.39}, {"member": "θ-CuAl₂(101)", "note": "CH2CHCHC* moves an atom of the slab by 0.88 Å, so it doesn't simply lie on the face as that was cut.", "rev-vdW-DF2": 1.06, "r²SCAN+rVV10": 1.1, "optB88-vdW": 1.05, "RPBE": 1.12}], "agreement": {"margin": 0.05, "all methods but RPBE": {"on_each_member's_sign": {"agree": 41, "disagree": 0}, "on_each_pair's_order": {"agree": 679, "disagree": 21, "too_close_to_tell": 120}}, "all methods": {"on_each_member's_sign": {"agree": 41, "disagree": 0}, "on_each_pair's_order": {"agree": 645, "disagree": 46, "too_close_to_tell": 129}}, "r²SCAN+rVV10 against rev-vdW-DF2": {"on_each_member's_sign": {"agree": 41, "disagree": 0}, "on_each_pair's_order": {"agree": 717, "disagree": 3, "too_close_to_tell": 100}, "mean_difference": 0.0224, "mean_absolute_difference_as_percent_of_the_mean_size": 7.1, "mean_absolute_difference_in_changes_between_members_as_percent_of_their_mean_size": 19.8}, "optB88-vdW against rev-vdW-DF2": {"on_each_member's_sign": {"agree": 41, "disagree": 0}, "on_each_pair's_order": {"agree": 704, "disagree": 4, "too_close_to_tell": 112}, "mean_difference": 0.0495, "mean_absolute_difference_as_percent_of_the_mean_size": 8.2, "mean_absolute_difference_in_changes_between_members_as_percent_of_their_mean_size": 18.4}, "RPBE against rev-vdW-DF2": {"on_each_member's_sign": {"agree": 41, "disagree": 0}, "on_each_pair's_order": {"agree": 682, "disagree": 23, "too_close_to_tell": 115}, "mean_difference": 0.088, "mean_absolute_difference_as_percent_of_the_mean_size": 14.0, "mean_absolute_difference_in_changes_between_members_as_percent_of_their_mean_size": 28.4}}}]}